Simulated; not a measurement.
{"title": "The residual resistivity of RuAl (CsCl type) with Sb on sites of Al, 25.0 for each 100 of all its sites, which is 50% of its Al sites", "composition, at.%": {"Ru": 50.0, "Al": 25.0, "Sb": 25.0}, "the perfect crystal": "RuAl (CsCl type), Pm-3m (221)", "series": ["The residual resistivity of RuAl (CsCl type) with Sb on sites of Al", "The residual resistivity of RuAl (CsCl type) with defects, about 25 for each 100 of all the crystal's sites", "The residual resistivity of aluminides with Sb on sites of Al, about 25 for each 100 of all the crystal's sites"], "method": "The Kubo–Greenwood formula, summed by our own script on the levels and velocities of plane-wave PAW DFT in VASP 6.6.1, in r²SCAN, PBEsol and LDA, all on structures that PBEsol relaxed at 400 eV on 2×2×2 k-points. Each method has one self-consistent run on each cell, on 8 other inequivalent k-points, at 400 eV, with a Gaussian smearing of 0.1 eV and the PBE PAW datasets Al, Ru and Sb. The runs have no spin, and no moments were tried. A periodic cell conducts perfectly by itself, so each one's conductivity, as a mean over directions, was summed with an added scattering rate η of 0.1 to 0.5 eV (a Lorentzian's half width), and fitted to 1/(ρ + aη) + cη. The result is the cells' mean ρ, and the extrapolation is our own. The atoms are at rest, so it leaves out phonons, as well as grain boundaries, surfaces, spin–orbit coupling and localisation beyond the cell.", "structures found by": "Three supercells of different shapes each had 106 Ru and 106 Al sites. In each, 53 random Al atoms were replaced by Sb. Each cell was shaken and relaxed on the learned potential PET-MAD, and PBEsol then relaxed its atoms and its cell. The disorder is frozen in, and wasn't annealed. We didn't calculate whether the crystal would hold so much, or would hold it in this form, so a real film may instead have other defects, clusters or a second phase.", "our tests": "We compared about 680 of our results with about 3 defects for each 100 sites, in PBEsol, with the dilute limit by another method and program, which they needn't match exactly. In hosts with ample carriers, about 530 defects with no spin gave a median of 0.99 times that limit, with four fifths between 0.78 and 1.22 times, and all between 0.3 and 2.5. Another 70 weak scatterers, whose limit is under 5 µΩ·cm, gave 0.8 to 2.3 times, and 34 that were run with spin 0.2 to 1.9. In semimetals and other hosts with few carriers, 46 gave 0.1 to 3.3 times. That leaves out the cases that we call unresolved and ten whose guests lay in another place, and no larger amount was compared. The functionals share these errors, so their spread is no bound on them.", "lab check": "This method narrowly passed its lab check on crystals. r²SCAN (or PBEsol, for three with moments) was off by a factor of 1.32 on average, where our limit for passing is 1.35, against the measured residual resistivities of 21 crystals with 2 to 26% of vacancies or solutes. It gave 0.6 to 1.3 times the measured value, but 3.5 times for one nitride whose perfect crystal is unstable. It put in the right order all ten pairs that differ only in amount, and whose measured values differ by over 20%. None had interstitials or exchanged atoms, and none was of NiAl, TiN, Ru, Mo, Rh or Ir.", "doubts": ["Some of these results are doubtful; see the notes after them."], "results": {"r²SCAN": {"the residual resistivity, in µΩ·cm": 31.0, "the same from each cell alone, µΩ·cm": [31.0, 37.1, 24.9], "the same from η of 0.2 to 0.6 eV, µΩ·cm": 43.1, "the same for the perfect crystal, which should give zero, µΩ·cm": 0.2, "states at the Fermi level, per eV and atom": 0.16, "the perfect crystal's states there": 0.78}, "PBEsol": {"the residual resistivity, in µΩ·cm": 31.5, "the same from each cell alone, µΩ·cm": [36.7, 32.8, 25.1], "the same from η of 0.2 to 0.6 eV, µΩ·cm": 43.5, "the same for the perfect crystal, which should give zero, µΩ·cm": 0.2, "states at the Fermi level, per eV and atom": 0.17, "the perfect crystal's states there": 0.81}, "LDA": {"the residual resistivity, in µΩ·cm": 30.4, "the same from each cell alone, µΩ·cm": [36.0, 30.7, 24.6], "the same from η of 0.2 to 0.6 eV, µΩ·cm": 41.6, "the same for the perfect crystal, which should give zero, µΩ·cm": 0.2, "states at the Fermi level, per eV and atom": 0.18, "the perfect crystal's states there": 0.81}}, "the methods' range, as % of their mean": 4, "the resistivity over the number of defects for each 100 of all the sites, µΩ·cm": {"r²SCAN": 1.2, "PBEsol": 1.3, "LDA": 1.2}, "each element's rough share of the states at the Fermi level within the atoms' spheres, in r²SCAN, %": {"Ru": 80, "Al": 3, "Sb": 16}, "the relaxed cells, in PBEsol": {"density, g/cm³": 9.79, "the perfect crystal's density, g/cm³": 8.06, "swelling over the perfect crystal with as many sites, % by volume (unsure by 0.5 points or more)": 12.8, "the largest principal strain of any cell against the perfect crystal, at equal volumes, % (unsure by up to 2 points)": 0.2, "rms move of the atoms from their sites, Å": 0.07, "shortest and typical distance from an atom of the first element to the nearest of the second, Å": {"Al–Al": [2.89, 2.98], "Al–Sb": [2.97, 3.06], "Al–Ru": [2.52, 2.6], "Sb–Sb": [3.04, 3.14], "Sb–Ru": [2.56, 2.63], "Ru–Ru": [2.99, 3.06]}}, "the first cell": {"vectors, Å": [[0.006, -12.409, 6.202], [3.099, -6.203, -12.397], [15.475, 3.094, 3.098]], "atoms, Å": [["Al", 4.55, -10.86, -7.81], ["Al", 4.65, -14.03, -1.46], ["Al", 4.62, -7.78, -7.68], ["Al", 4.56, -7.68, -4.68], ["Al", 4.62, -7.76, -1.56], ["Al", 4.59, -7.65, 1.49], ["Al", 4.64, -4.65, -7.68], ["Al", 4.69, -4.66, -4.75], ["Al", 4.52, -4.65, 1.56], ["Al", 4.7, -14.07, 1.5], ["Al", 4.59, -1.66, 1.63], ["Al", 7.78, -13.96, -4.58], ["Al", 7.65, -13.98, -1.51], ["Al", 7.8, -10.96, 1.54], ["Al", 7.61, -7.76, -7.8], ["Al", 7.74, -7.66, 4.73], ["Al", 10.78, -13.86, -4.7], ["Al", 7.63, -4.6, -4.6], ["Al", 7.78, -4.68, -1.65], ["Al", 10.82, -10.93, -7.67], ["Al", 7.67, -14.02, 1.47], ["Al", 10.89, -10.86, -4.69], ["Al", 10.87, -10.87, 1.55], ["Al", 10.84, -7.85, -4.56], ["Al", 10.86, -7.7, -1.63], ["Al", 10.8, -4.65, -7.73], ["Al", 10.81, -4.66, -1.58], ["Al", 10.94, -1.65, -1.57], ["Al", 13.97, -10.83, -4.58], ["Al", 14.04, -10.85, -1.58], ["Al", 13.96, -10.86, 1.49], ["Al", 13.97, -7.76, 1.6], ["Al", 13.96, -7.67, 4.66], ["Al", 14.02, -7.73, 7.68], ["Al", 13.98, -4.65, 1.6], ["Al", 13.97, -4.64, 4.67], ["Al", 17.05, -10.83, -4.65], ["Al", 13.97, -1.48, -4.58], ["Al", 13.92, -1.55, -1.57], ["Al", 14.03, -1.58, 1.54], ["Al", 14.06, -1.63, 4.68], ["Al", 14.04, 1.51, 1.55], ["Al", 16.99, -10.78, -1.56], ["Al", 17.03, -10.87, 1.52], ["Al", 17.11, -7.77, -4.62], ["Al", 17.04, -7.78, -1.63], ["Al", 1.45, -10.83, 4.65], ["Al", 17.13, -4.72, -4.57], ["Al", 17.11, -4.73, -1.64], ["Al", 4.54, -13.9, -7.76], ["Al", 1.49, -4.6, -1.46], ["Al", 1.5, -4.66, 1.57], ["Al", 1.45, -1.6, -1.55], ["Ru", 18.55, -9.29, -6.17], ["Ru", 15.48, -9.32, 9.26], ["Ru", 3.1, -15.47, -6.24], ["Ru", 3.11, -15.47, -3.06], ["Ru", 3.08, -12.41, -6.2], ["Ru", 3.09, -12.43, -3.09], ["Ru", 3.11, -12.45, 0.0], ["Ru", 3.07, -12.44, 3.11], ["Ru", 3.09, -9.31, -9.28], ["Ru", 3.09, -9.29, -6.22], ["Ru", 3.09, -9.29, -3.11], ["Ru", 3.1, -9.26, 0.0], ["Ru", 3.07, -9.26, 3.1], ["Ru", 3.11, -6.22, -9.26], ["Ru", 3.11, -6.2, -6.21], ["Ru", 3.12, -6.23, -3.11], ["Ru", 3.08, -6.19, 0.01], ["Ru", 3.08, -6.18, 3.11], ["Ru", 3.11, -3.1, -6.2], ["Ru", 3.1, -3.14, -3.1], ["Ru", 3.08, -3.14, 0.0], ["Ru", 3.04, -0.04, -0.01], ["Ru", 6.17, -15.47, -6.2], ["Ru", 6.19, -15.49, -3.07], ["Ru", 6.17, -12.41, -6.2], ["Ru", 6.19, -12.46, -3.07], ["Ru", 6.18, -12.45, 0.02], ["Ru", 6.19, -12.45, 3.07], ["Ru", 6.16, -9.32, -9.28], ["Ru", 6.17, -9.28, -6.21], ["Ru", 6.16, -9.28, -3.1], ["Ru", 6.17, -9.29, 0.01], ["Ru", 6.17, -9.29, 3.1], ["Ru", 6.19, -9.25, 6.21], ["Ru", 6.17, -6.23, -9.27], ["Ru", 6.16, -6.21, -6.21], ["Ru", 6.17, -6.21, -3.13], ["Ru", 6.17, -6.21, 0.0], ["Ru", 6.18, -6.2, 3.11], ["Ru", 6.18, -3.11, -6.19], ["Ru", 6.17, -3.13, -3.11], ["Ru", 6.16, -3.14, 0.0], ["Ru", 6.17, -3.11, 3.12], ["Ru", 6.15, -0.02, 0.0], ["Ru", 9.26, -15.5, -3.09], ["Ru", 9.29, -12.41, -6.19], ["Ru", 9.3, -12.43, -3.09], ["Ru", 9.29, -12.44, 0.04], ["Ru", 9.27, -12.43, 3.08], ["Ru", 9.3, -9.32, -6.17], ["Ru", 9.32, -9.31, -3.09], ["Ru", 9.29, -9.33, 0.02], ["Ru", 9.29, -9.32, 3.08], ["Ru", 9.26, -9.26, 6.2], ["Ru", 9.26, -6.22, -9.26], ["Ru", 9.28, -6.21, -6.21], ["Ru", 9.29, -6.22, -3.11], ["Ru", 9.31, -6.2, -0.04], ["Ru", 9.28, -6.21, 3.12], ["Ru", 9.27, -3.12, -6.18], ["Ru", 9.3, -3.14, -3.12], ["Ru", 9.3, -3.14, -0.05], ["Ru", 9.27, -3.13, 3.12], ["Ru", 9.29, -0.03, -0.03], ["Ru", 12.37, -15.48, -3.1], ["Ru", 12.38, -12.39, -6.18], ["Ru", 12.38, -12.38, -3.11], ["Ru", 12.4, -12.39, 0.04], ["Ru", 12.43, -12.42, 3.09], ["Ru", 12.37, -9.33, -6.17], ["Ru", 12.39, -9.33, -3.11], ["Ru", 12.43, -9.35, 0.01], ["Ru", 12.43, -9.31, 3.08], ["Ru", 12.46, -9.29, 6.21], ["Ru", 12.36, -6.2, -9.29], ["Ru", 12.36, -6.22, -6.2], ["Ru", 12.38, -6.23, -3.1], ["Ru", 12.42, -6.22, -0.04], ["Ru", 12.44, -6.21, 3.09], ["Ru", 12.44, -6.19, 6.21], ["Ru", 12.37, -3.1, -6.19], ["Ru", 12.4, -3.1, -3.1], ["Ru", 12.42, -3.11, -0.03], ["Ru", 12.45, -3.11, 3.09], ["Ru", 12.44, -0.03, -0.02], ["Ru", 12.44, -0.02, 3.07], ["Ru", 15.53, -15.5, -3.13], ["Ru", 15.51, -12.35, -3.12], ["Ru", 15.5, -12.37, 0.03], ["Ru", 15.49, -12.41, 3.09], ["Ru", 15.54, -9.31, -6.18], ["Ru", 15.52, -9.32, -3.11], ["Ru", 15.49, -9.35, 0.0], ["Ru", 15.46, -9.32, 3.09], ["Ru", 15.47, -9.32, 6.23], ["Ru", 15.53, -6.21, -6.18], ["Ru", 15.52, -6.21, -3.1], ["Ru", 15.49, -6.21, -0.01], ["Ru", 15.46, -6.19, 3.09], ["Ru", 15.46, -6.18, 6.21], ["Ru", 15.5, -3.09, -6.18], ["Ru", 15.5, -3.09, -3.09], ["Ru", 15.47, -3.09, 0.0], ["Ru", 15.47, -3.1, 3.09], ["Ru", 15.48, -0.03, 0.0], ["Ru", 15.47, -0.03, 3.1], ["Sb", 4.62, -17.07, -4.63], ["Sb", 4.61, -13.94, -4.65], ["Sb", 4.56, -10.79, -4.74], ["Sb", 4.62, -10.88, -1.57], ["Sb", 4.67, -10.87, 1.55], ["Sb", 4.53, -10.86, 4.65], ["Sb", 4.61, -7.72, 4.65], ["Sb", 4.62, -4.73, -1.57], ["Sb", 7.7, -10.79, -7.78], ["Sb", 4.56, -1.59, -1.56], ["Sb", 7.7, -17.07, -4.63], ["Sb", 7.78, -10.92, -4.63], ["Sb", 7.74, -10.94, -1.47], ["Sb", 7.71, -10.8, 4.59], ["Sb", 7.71, -7.7, -4.73], ["Sb", 7.73, -7.71, -1.57], ["Sb", 7.69, -7.81, 1.61], ["Sb", 7.69, -4.65, -7.66], ["Sb", 7.67, -4.67, 1.54], ["Sb", 7.78, -1.64, -1.65], ["Sb", 7.66, -1.56, 1.54], ["Sb", 10.78, -7.79, -7.67], ["Sb", 10.83, -16.98, -4.59], ["Sb", 10.77, -13.99, -1.58], ["Sb", 10.91, -10.81, -1.54], ["Sb", 10.87, -10.94, 4.57], ["Sb", 10.93, -7.82, 1.47], ["Sb", 10.89, -7.76, 4.64], ["Sb", 13.98, -13.86, -4.64], ["Sb", 10.78, -4.73, -4.64], ["Sb", 10.93, -4.68, 1.49], ["Sb", 10.88, -4.66, 4.73], ["Sb", 10.84, -1.52, -4.59], ["Sb", 10.92, -1.58, 1.48], ["Sb", 14.05, -7.78, -7.74], ["Sb", 10.94, 1.56, 1.51], ["Sb", 13.95, -13.84, -1.47], ["Sb", 13.98, -10.86, 4.65], ["Sb", 13.98, -7.83, -4.63], ["Sb", 13.98, -7.84, -1.5], ["Sb", 13.9, -4.64, -7.75], ["Sb", 14.02, -4.61, -4.63], ["Sb", 13.97, -4.62, -1.51], ["Sb", 17.07, -4.71, -7.74], ["Sb", 17.05, -13.86, -1.62], ["Sb", 1.61, -13.99, 1.55], ["Sb", 1.49, -10.91, -1.61], ["Sb", 1.46, -10.84, 1.61], ["Sb", 1.54, -7.67, -1.6], ["Sb", 1.5, -7.66, 1.61], ["Sb", 17.06, -1.54, -4.64], ["Sb", 1.57, -4.73, -4.59], ["Sb", 4.67, -7.85, -10.83]]}, "notes_on_the_results": {"doubts": ["In r²SCAN, PBEsol and LDA a higher range of η moves the value by over 20%."]}, "run_times": ["relaxations with the learned potential PET-MAD, and not DFT, 4 runs (212 atoms): 25 to 30 s each on 4 vCPUs (AMD EPYC).", "PBEsol relaxation, in VASP, 4 runs (212 atoms): 563 to 1,711 s each on 32 vCPUs (AMD EPYC).", "r²SCAN single point with optical matrix elements, in VASP, 6 runs (212 atoms): 1,900 to 2,964 s each on 32 vCPUs (AMD EPYC).", "PBEsol single point with optical matrix elements, in VASP, 6 runs (212 atoms): 965 to 2,556 s each on 32 vCPUs (AMD EPYC, Intel Xeon).", "LDA single point with optical matrix elements, in VASP, 6 runs (212 atoms): 1,314 to 2,834 s each on 32 vCPUs (AMD EPYC)."]}